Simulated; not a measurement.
{"title": "SiF₂ leaving (*Ge)(*GeF)(*Si)SiF, with its neighbour's F, on Si₀.₅Ge₀.₅(100)-(2×1), with one F on each dimer atom, at site 2", "sort": "elimination of a divalent product", "process": "chemical etching, by neutral molecules or atoms in a vacuum, with no ions, light or solvent", "equation": "(*Ge)(*GeF)(*Si)SiF → the surface without it + SiF₂(g)", "notation": "A star marks an atom that is bound to the rest of the solid, a dot a dangling bond, and (g) one molecule or atom in the gas.", "surface": "Si₀.₅Ge₀.₅(100)-(2×1), with one F on each dimer atom. It was made from the H-ended face, with F in place of each H.", "series": [{"series": "A surface atom takes its neighbour's end group and leaves with two (the atom's end groups: F; the atom's bonds to the solid: 3; the group that moves: F)", "what_changes": "the surface and its site", "here": "Si₀.₅Ge₀.₅(100)-(2×1), with one F on each dimer atom; site 2; (*Ge)(*GeF)(*Si)SiF"}, {"series": "A surface atom takes its neighbour's end group and leaves with two (the surface: Si₀.₅Ge₀.₅(100)-(2×1), with one X on each dimer atom; the site: atom 49, (*Ge)(*GeX)(*Si)SiX; the atom's end groups: X; the atom's bonds to the solid: 3; the group that moves: X)", "what_changes": "the halogen X", "here": "F"}], "method": {"slab": "The slab was cut from the bulk crystal, with 7 atomic layers and an H-capped back. The lowest 2 layers and their H are held. For this record DFT relaxed all but the 32 held atoms of the slab's 80 (Ge₂₈Si₂₈H₁₆F₈), in a periodic cell of 11.07 by 11.07 Å at 90° (1.22 nm²) that is 25 Å high.", "dft": "Plane-wave PAW DFT, with a cutoff of 570 eV (around which the plane waves fade out), a 2×2 mesh of k-points shifted from Γ by 0.5 and 0.5 of a step, Gaussian smearing of 0.01 eV and a dipole correction. Each gas is one molecule in a box, at the same cutoff. Structures were converged on r²SCAN+rVV10's own forces, to 0.03 eV/Å unless a doubt says otherwise, by our optimiser, in which a learned potential only chooses the next point. Each energy is then a single point with a search for lower electronic states, magnetic ones included. The values in HSE06-D3(BJ), rev-vdW-DF2 and RPBE are such single points on r²SCAN+rVV10's structures, and not those methods' own minima or saddles. RPBE has no dispersion term, so can put a state that dispersion binds, as it does a large adsorbed molecule, far too high.", "search": "Paths were searched with the potential PET-MAD (PET-MAD-S 1.6, learned from r²SCAN without spin), with D3(BJ) added. From 3 choices of reacting atoms it relaxed 95 poses with the bonds half made, tried to climb from 7 of them to saddles, and drove the bonds from 10 other starts, and found 6 paths, repeats included. The choices were of these sorts: directly; with the two other neighbours drawn together; with the giver drawn towards the vacancy. 6 of the lowest paths were then tried in DFT. The record gives the lowest, preferring those without side reactions. Each saddle has a negative curvature in DFT, and was followed down on both sides. A lower path, or another reaction altogether, may exist. Beside those counts, a second search from 24 new starts, with another learned potential, offered DFT one further path. The path that is given came from it. The lowest product was also sought by a second search, from new starts.", "zero_point_terms": "They are harmonic, from the vibrations of 14 atoms at and around the reacting bonds, with all the others held."}, "known_errors": ["Against seven measured activation energies of eliminations from silanes, halodisilanes and germanes in the gas, r²SCAN+rVV10 with zero-point terms was off by 0.18 eV on average (8%), and missed our mark on the changes between like reactions (0.28 eV off, or about 100% of their mean size). On those molecules ωB97M-V (7%) and CCSD(T) (5%) met our marks. Taking SiF₂, SiCl₂, GeCl₂ or GeBr₂ out of a whole dimer on a perfect (100) terrace needed about twice the energy that their measured desorption temperatures imply (2.1 eV or 93% more, for an assumed prefactor of 10¹⁴ per second), which missed our mark, so a real face probably loses them by another route.", "In a random 44 steps with a whole barrier, a harder search from another seed moved that by a mean 0.04 eV (3%), and lowered no highest saddle by over 0.05 eV, but in two it found only a barrier 0.3 or 0.5 eV (5 or 48%) higher. Of eight with a partial or stray path, it lowered one by 1.05 eV (75% of those barriers' mean). Of 11 with no barrier, it gave a saddle in one. ", "Energies are electronic ones, extrapolated to no smearing, with no zero-point, thermal or entropy terms and no spin–orbit coupling. They hold for this slab and coverage, and the slab's size wasn't varied for this case."], "doubts": ["This takes an atom from a perfect terrace, and leaves its neighbour stranded beside the vacancy. On a real face that neighbour can move away, and atoms at steps and defects can leave first, which weren't calculated.", "The alloy is one random arrangement, with each layer half Ge and every dimer Si–Ge, whereas Ge gathers at a real face.", "Some of these results are doubtful; see the notes after them."], "reacting_bonds": {"mechanism_searched": "The reacting Si atom takes F from a neighbour to which it's bonded, and parts from all three of its neighbours.", "site_and_mechanism": "directly", "bonds_to_form": ["Si49–F76"], "bonds_to_break": ["Ge52–F76", "Si49–Ge41", "Si49–Si42", "Si49–Ge52"]}, "outcome": "Two saddles were found on the path. After that the new bonds are made, but what leaves had to be dragged off, and fell back when it was let go, so the path's end is no minimum. The path's end lies 0.47 eV above saddle 2, so the whole step needs more than its barrier. The step's largest rise is from intermediate 1 to the products apart.", "values": [{"quantity": "barrier, for a part of the step", "definition": "The energy of saddle 2 less that of intermediate 1. It's the path's largest rise from a minimum to a later saddle.", "eV": {"r²SCAN+rVV10": 2.9, "HSE06-D3(BJ)": 2.93, "rev-vdW-DF2": 2.3, "RPBE": 2.36}, "agreement": "The slab's 3 methods with dispersion span 0.63 eV, or 22% of r²SCAN+rVV10's value.", "zero_point_term_to_add_eV": {"r²SCAN+rVV10": -0.08}}, {"quantity": "largest rise, with further reactions", "definition": "Each method's own largest rise from one state to a later one, between the reactants and the products, among the states that it calculated. In r²SCAN+rVV10 it's from intermediate 1 to the products apart. It isn't that of the equation as written, since other bonds have changed too (in the surface after the step, Ge44–Ge52 and Ge45–Ge52 parted).", "eV": {"r²SCAN+rVV10": 3.31, "HSE06-D3(BJ)": 3.36, "rev-vdW-DF2": 2.57, "RPBE": 2.36}, "agreement": "The slab's 3 methods with dispersion span 0.79 eV, or 24% of r²SCAN+rVV10's value.", "zero_point_term_to_add_eV": {"r²SCAN+rVV10": -0.09}}, {"quantity": "reaction energy, with further reactions", "definition": "The energy of the products apart less that of the surface before the step. It's negative where the step releases energy. The surface after is the lowest of 3 relaxed forms. It isn't that of the equation as written, since other bonds have changed too (in the surface after the step, Ge44–Ge52 and Ge45–Ge52 parted).", "eV": {"r²SCAN+rVV10": 3.15, "HSE06-D3(BJ)": 3.16, "rev-vdW-DF2": 2.23, "RPBE": 1.82}, "agreement": "The slab's 3 methods with dispersion agree on the sign, and span 0.93 eV, or 30% of r²SCAN+rVV10's value. RPBE, without dispersion, has the same sign as r²SCAN+rVV10.", "zero_point_term_to_add_eV": {"r²SCAN+rVV10": -0.09}}, {"quantity": "reaction energy to the lowest product found", "definition": "The same equation's energy, to the lowest product of a separate search over sites and conformers, which a learned potential proposed and DFT relaxed. No path to that product was calculated. This case's series take this value. Its route or site: directly. In it Ge41 is bonded to Ge36, Ge33 and Ge56; Si42 is bonded to Si37, Si34 and Ge50; Ge52 is bonded to Ge44 and Ge45.", "eV": {"r²SCAN+rVV10": 3.27, "HSE06-D3(BJ)": 3.27, "rev-vdW-DF2": 2.36, "RPBE": 1.98}, "agreement": "The slab's 3 methods with dispersion agree on the sign, and span 0.91 eV, or 28% of r²SCAN+rVV10's value. RPBE, without dispersion, has the same sign as r²SCAN+rVV10."}], "notes": ["Where two minima follow each other on the path, the saddle between them wasn't located. They can differ in conformation or in bonding.", "No rate is given, since the barrier or the vibrations that were calculated don't support one."], "states": {"about": "All of these are r²SCAN+rVV10's, unless a key names another method. An atom's number is its place in the cell, and a bonded neighbour is any atom within about 1.3 times the sum of the covalent radii, which at a saddle can be a mere contact. Energies count from the surface before the step, with any arriving gas far away. An imaginary wavenumber is from DFT's curvature along a direction that the optimiser's model gave, so its size is a lower limit. Bader's charges are left out where their basins were doubtful, and on a slab with covalent bonds between like atoms, where their signs can mislead. Löwdin's are on another scale, and are too positive by the electrons that their orbitals miss, as their mean shows. Atoms' moments are Hirshfeld's. A slab's gap and edges are those of the whole thin slab at its k-points, surface states and underside included, so they aren't the material's own. Those points omit Γ, so they can overstate even the slab's gap, and serve only to compare states. Where a molecule has no bound empty level, its LUMO is a state of its box. The dipole is the whole cell's, and is positive where its positive end is on top.", "in_order": [{"state": "the surface before the step", "is": "a minimum", "energy_eV": 0.0, "lengths_Å": {"Si49–F76": 3.47, "Ge52–F76": 1.74, "Si49–Ge41": 2.39, "Si49–Si42": 2.36, "Si49–Ge52": 2.47}, "bonded_neighbours_Å": {"Ge41": "Si49 2.39, Ge56 2.44, Ge33 2.44, Ge36 2.45", "Si42": "Si49 2.36, Si37 2.37, Si34 2.37, Ge50 2.41", "Si49": "F73 1.59, Si42 2.36, Ge41 2.39, Ge52 2.47", "Ge52": "F76 1.74, Ge44 2.44, Ge45 2.45, Si49 2.47", "F76": "Ge52 1.74"}, "loewdin_charges_e": {"Ge41": -0.07, "Si42": -0.03, "Si49": 0.76, "Ge52": 0.58, "F76": -0.46, "mean of all atoms": 0.04}, "gap_eV": {"r²SCAN+rVV10": 1.4, "HSE06-D3(BJ)": 1.82}, "band_edges_from_the_vacuum_eV": {"r²SCAN+rVV10": {"highest_filled": -7.02, "lowest_empty": -5.61}, "HSE06-D3(BJ)": {"highest_filled": -7.36, "lowest_empty": -5.54}}, "dipole_e_Å": -1.38}, {"state": "the path's start", "is": "a minimum", "energy_eV": 0.0, "lengths_Å": {"Si49–F76": 3.46, "Ge52–F76": 1.74, "Si49–Ge41": 2.39, "Si49–Si42": 2.36, "Si49–Ge52": 2.47}}, {"state": "saddle 1", "is": "a saddle", "energy_eV": 1.86, "lengths_Å": {"Si49–F76": 2.7, "Ge52–F76": 1.79, "Si49–Ge41": 2.37, "Si49–Si42": 2.34, "Si49–Ge52": 3.59}, "angles_deg": {"Ge52–F76–Si49": 104, "Ge41–Si49–F76": 117, "Si42–Si49–F76": 116, "Ge52–Si49–F76": 29}, "imaginary_wavenumber_per_cm": 82, "bonded_neighbours_Å": {"Ge41": "Si49 2.37, Ge36 2.44, Ge56 2.44, Ge33 2.46", "Si42": "Si49 2.34, Si37 2.36, Si34 2.38, Ge50 2.41", "Si49": "F73 1.58, Si42 2.34, Ge41 2.37", "Ge52": "F76 1.79, Ge44 2.48, Ge45 2.49", "F76": "Ge52 1.79"}, "loewdin_charges_e": {"Ge41": -0.08, "Si42": -0.03, "Si49": 0.84, "Ge52": 0.51, "F76": -0.47, "mean of all atoms": 0.04}, "moments_muB": {"cell": 0.0, "Si49": 0.36, "Ge52": -0.36}, "gap_eV": {"r²SCAN+rVV10": 0.6, "HSE06-D3(BJ)": 0.91}, "dipole_e_Å": -1.27}, {"state": "intermediate 1", "is": "a minimum", "energy_eV": -0.16, "lengths_Å": {"Si49–F76": 1.64, "Ge52–F76": 2.44, "Si49–Ge41": 2.37, "Si49–Si42": 2.34, "Si49–Ge52": 3.9}, "bonded_neighbours_Å": {"Ge41": "Si49 2.37, Ge33 2.44, Ge36 2.44, Ge56 2.44", "Si42": "Si49 2.34, Si37 2.36, Si34 2.37, Ge50 2.41", "Si49": "F73 1.58, F76 1.64, Si42 2.34, Ge41 2.37", "Ge52": "Ge44 2.51, Ge45 2.53", "F76": "Si49 1.64"}, "loewdin_charges_e": {"Ge41": -0.12, "Si42": -0.07, "Si49": 1.25, "Ge52": 0.3, "F76": -0.45, "mean of all atoms": 0.04}, "gap_eV": {"r²SCAN+rVV10": 1.28, "HSE06-D3(BJ)": 1.76}, "dipole_e_Å": -1.1}, {"state": "saddle 2", "is": "a saddle", "energy_eV": 2.74, "lengths_Å": {"Si49–F76": 1.67, "Ge52–F76": 2.39, "Si49–Ge41": 3.55, "Si49–Si42": 3.37, "Si49–Ge52": 3.81}, "angles_deg": {"Ge52–F76–Si49": 139, "Ge41–Si49–F76": 100, "Si42–Si49–F76": 79, "Ge52–Si49–F76": 24}, "imaginary_wavenumber_per_cm": 26, "bonded_neighbours_Å": {"Ge41": "Ge36 2.43, Ge33 2.45, Ge56 2.56", "Si42": "Si37 2.37, Si34 2.39, Ge50 2.51", "Si49": "F73 1.61, F76 1.67", "Ge52": "Ge45 2.50, Ge44 2.51", "F76": "Si49 1.67"}, "loewdin_charges_e": {"Ge41": -0.01, "Si42": 0.01, "Si49": 1.04, "Ge52": 0.26, "F76": -0.44, "mean of all atoms": 0.04}, "gap_eV": {"r²SCAN+rVV10": 0.52, "HSE06-D3(BJ)": 0.85}, "dipole_e_Å": -0.9}, {"state": "intermediate 2", "is": "a minimum", "energy_eV": 2.65, "lengths_Å": {"Si49–F76": 1.69, "Ge52–F76": 2.29, "Si49–Ge41": 2.97, "Si49–Si42": 3.84, "Si49–Ge52": 3.62}}, {"state": "the path's end", "is": "no minimum, but the point to which the atoms were dragged", "energy_eV": 3.21, "lengths_Å": {"Si49–F76": 1.61, "Ge52–F76": 3.82, "Si49–Ge41": 5.23, "Si49–Si42": 5.64, "Si49–Ge52": 5.12}}, {"state": "the surface after the step", "is": "a minimum", "bonded_neighbours_Å": {"Ge41": "Ge33 2.44, Ge56 2.44, Ge52 2.48, Ge36 2.48", "Si42": "Si34 2.37, Si37 2.38, Ge50 2.40, Ge52 2.45", "Ge52": "Si42 2.45, Ge41 2.48"}, "loewdin_charges_e": {"Ge41": -0.04, "Si42": 0.0, "Ge52": 0.17, "mean of all atoms": 0.04}, "gap_eV": {"r²SCAN+rVV10": 0.54, "HSE06-D3(BJ)": 0.87}, "band_edges_from_the_vacuum_eV": {"r²SCAN+rVV10": {"highest_filled": -6.63, "lowest_empty": -6.09}, "HSE06-D3(BJ)": {"highest_filled": -6.89, "lowest_empty": -6.02}}, "dipole_e_Å": -1.09, "other_bonds_since_the_reactants": "Ge41–Ge52 and Si42–Ge52 formed, and Ge44–Ge52 and Ge45–Ge52 parted"}, {"state": "the leaving gas", "is": "a molecule of SiF₂", "lengths_Å": {"Si49–F76": 1.6}, "bonded_neighbours_Å": {"Si49": "F76 1.60, F73 1.60", "F76": "Si49 1.60"}, "loewdin_charges_e": {"Si49": 1.11, "F76": -0.46, "mean of all atoms": 0.06}, "homo_lumo_gap_eV": {"r²SCAN+rVV10": 4.47, "HSE06-D3(BJ)": 5.39}}]}, "structures": {"about": "Positions in Å of the reacting groups and the atoms that hold them, with the vacuum along +z. The minima and saddles are r²SCAN+rVV10's. The slab is periodic in its plane, so two bonded atoms may be printed a cell apart.", "the path's start": "Ge33 2.73 5.49 12.59; Si34 5.54 8.31 12.61; Ge36 5.54 2.77 12.40; Si37 8.28 5.54 12.38; Ge41 4.21 4.11 13.96; Si42 6.96 6.85 13.84; Ge44 6.84 1.40 13.95; Ge45 9.67 4.22 13.86; Si49 6.05 5.10 15.12; Ge50 8.81 7.77 15.08; Ge52 7.77 3.33 15.11; Ge56 3.27 2.17 15.10; F73 5.70 5.53 16.62; F76 8.23 2.96 16.75", "saddle 1": "Ge33 2.72 5.49 12.58; Si34 5.54 8.32 12.60; Ge36 5.54 2.79 12.42; Si37 8.27 5.52 12.40; Ge41 4.18 4.09 13.97; Si42 6.98 6.87 13.83; Ge44 6.84 1.42 13.97; Ge45 9.66 4.22 13.87; Si49 5.96 5.18 15.08; Ge50 8.83 7.78 15.09; Ge52 8.48 2.64 15.39; Ge56 3.26 2.14 15.11; F73 5.64 5.59 16.57; F76 7.59 3.64 16.58", "saddle 2": "Ge33 2.73 5.53 12.57; Si34 5.51 8.28 12.63; Ge36 5.60 2.82 12.42; Si37 8.20 5.45 12.43; Ge41 4.42 4.36 13.89; Si42 6.70 6.61 13.85; Ge44 6.94 1.53 14.01; Ge45 9.62 4.10 13.83; Si49 6.29 5.08 16.82; Ge50 8.67 7.61 15.04; Ge52 8.73 2.47 15.50; Ge56 3.39 2.33 15.07; F73 5.58 3.63 16.88; F76 7.78 4.49 16.36", "the surface after the step": "Ge33 2.72 5.49 12.58; Si34 5.54 8.31 12.61; Ge36 5.58 2.83 12.42; Si37 8.24 5.49 12.41; Ge41 4.25 4.21 13.99; Si42 6.88 6.81 13.85; Ge44 7.10 1.66 13.93; Ge45 9.41 3.97 13.89; Ge50 8.75 7.73 15.03; Ge52 6.24 4.92 15.27; Ge56 3.32 2.23 15.06"}, "notes_on_the_results": {"doubts": ["By the surface after the step, Ge44–Ge52 and Ge45–Ge52 parted too. The equation doesn't show that, and the energies include it.", "At saddle 2 none of the step's own bonds is clearly forming or breaking: each is either well beyond a bond's length or little changed by the unstable mode, in which F73 moves most. So it's either a very loose saddle or that of another motion on the way, such as a group's turning. Values that rest on it are this path's, and a better path may lie lower."]}, "run_times": ["r²SCAN+rVV10 relaxation, with the learned potential PET-MAD choosing the steps, 7 runs (77 to 80 atoms): 42 to 230 s each on 16 vCPUs (AMD EPYC, Intel Xeon).", "r²SCAN+rVV10 single point, with a search for lower electronic states, 14 runs (77 to 80 atoms): 64 to 487 s each on 16 vCPUs (AMD EPYC, Intel Xeon).", "search for the step's paths with the learned potential PET-MAD and D3(BJ) (80 atoms): 2,647 s on 16 vCPUs (AMD EPYC).", "starts for a second search with the learned potential PET-MAD and D3(BJ) (80 atoms): 272 s on 8 vCPUs (AMD EPYC).", "searches for saddles and their ends with a learned potential, and not DFT (80 atoms): 99 s on one shared H100.", "single points on a second search's paths with the learned potential PET-MAD and D3(BJ) (80 atoms): 29 s on 4 vCPUs (AMD EPYC).", "r²SCAN+rVV10 search for saddles and their ends in the DFT code, with the learned potential PET-MAD choosing the steps (80 atoms): 5,527 s on 16 vCPUs (AMD EPYC).", "search for the lowest product with the learned potential PET-MAD and D3(BJ) (80 atoms): 87 s on 16 vCPUs (AMD EPYC).", "first guesses at the step's saddles with the learned potential PET-MAD and D3(BJ) (80 atoms): 370 s on 16 vCPUs (AMD EPYC).", "relaxations with a learned potential, and not DFT (77 atoms): 10 s on one shared H100.", "checks of the proposed structures with the learned potential PET-MAD and D3(BJ) (80 atoms): 21 s on 8 vCPUs (AMD EPYC).", "r²SCAN+rVV10 relaxation of a molecule in the DFT code, with the learned potential PET-MAD choosing the steps (3 atoms): 14 s on 8 vCPUs (AMD EPYC).", "r²SCAN+rVV10 single point of a molecule in the DFT code, with a search for lower electronic states (3 atoms): 23 s on 8 vCPUs (AMD EPYC).", "rev-vdW-DF2 single point, with a search for lower electronic states, 2 runs (77 to 80 atoms): 61 to 86 s each on 16 vCPUs (AMD EPYC).", "RPBE single point, with a search for lower electronic states, 2 runs (77 to 80 atoms): 67 to 100 s each on 16 vCPUs (AMD EPYC, Intel Xeon).", "HSE06-D3(BJ) single point, with a search for lower electronic states, 2 runs (77 to 80 atoms): 18 to 24 s each on one H200.", "rev-vdW-DF2 single point of a molecule in the DFT code, with a search for lower electronic states (3 atoms): 18 s on 8 vCPUs (AMD EPYC).", "RPBE single point of a molecule in the DFT code, with a search for lower electronic states (3 atoms): 10 s on 8 vCPUs (AMD EPYC).", "HSE06-D3(BJ) single point of a molecule in the DFT code, with a search for lower electronic states (3 atoms): 23 s on 8 vCPUs (AMD EPYC).", "rev-vdW-DF2 single points on 4 structures in the DFT code, with a search for lower electronic states (80 atoms): 350 s on 16 vCPUs (AMD EPYC).", "RPBE single points on 4 structures in the DFT code, with a search for lower electronic states (80 atoms): 408 s on 16 vCPUs (Intel Xeon).", "HSE06-D3(BJ) single points on 4 structures in the DFT code, with a search for lower electronic states (80 atoms): 87 s on one H200.", "r²SCAN+rVV10 force constants by finite differences in the DFT code, 5 runs (77 to 80 atoms): 741 to 4,441 s each on 16 vCPUs (AMD EPYC, Intel Xeon).", "r²SCAN+rVV10 force constants by finite differences in the DFT code (3 atoms): 35 s on 8 vCPUs (AMD EPYC)."]}